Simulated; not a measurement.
{"formula": "Na3DyCl6", "space_group": "P2_1/c", "property": "point defect", "of": {"defect": "interstitial Na"}, "method": {"name": "r²SCAN+rVV10 supercell at one k-point, searched from several starting structures in PBEsol, corrected for its size, and set against HSE06's band edges", "program": "VASP 6.6.1, with our DFT code for the band edges and the permittivity, and pydefect 0.10.1 for the correction"}, "notes": ["Only its likeliest places were calculated, so a lower one may have been missed. Only the nearest neighbours are listed, so longer bonds may be left out. HSE06 often makes so wide a gap too narrow, by a few tenths of an eV or, in the widest, by over 2 eV, so levels may lie further from one edge or both than is given, and one just inside the true gap may be missed. The edges' error also passes into the formation energies of charged states, and of those with a shallow or localised carrier.", "The remaining notes are on the crystal's structure and ground state.", "Dy is calculated as trivalent, with its 4f electrons held in the core, so their moment and levels are left out. Its PAW file is pslibrary's, regenerated with an added f projector that was set by agreement with VASP.", "The gap in r²SCAN+rVV10 is usually too narrow, but the 4f levels that are left out, above all Pr's and Tb's, can really lie inside a wide gap, and make the real one narrower still."], "values": {"host_band_gap_eV": 6.77, "stable_charges": [1, 0], "further_charges_may_be_stable": true, "transition_levels": [{"charges": "+1/0", "above_valence_band_eV": 5.49, "below_conduction_band_eV": 1.27, "kind": "electron localised at the defect"}], "formation_energy_with_fermi_level_at_valence_band_top_eV": {"+1": -3.89, "0": 1.6}, "formation_energy_with_fermi_level_in_mid_gap_eV": -0.51, "growth_for_these_energies": {"favours_the_defect": "most", "chemical_potentials_from_elements_at_0_K_eV": {"Na": -0.78}, "in_equilibrium_with": ["the phases into which the crystal would decompose, in its place", "solid DyCl₃ from the Materials Project", "solid NaCl from the Materials Project", "solid Dy₂Cl₃ (structure by analogy)"]}, "opposite_growth": {"chemical_potentials_from_elements_at_0_K_eV": {"Na": -3.09}, "in_equilibrium_with": ["the phases into which the crystal would decompose, in its place", "Cl₂ gas at 1000 K and 1 bar", "solid NaCl from the Materials Project"], "adds_to_formation_energy_eV": 2.31}, "unpaired_electrons": {"+1": 0, "0": 1}, "capture_of_a_carrier": {"charge_before": 0, "captures": "hole", "zero_phonon_line_eV": 5.49, "relaxation_energy_eV": 1.04, "mean_phonon_energy_meV": 26, "huang_rhys_factor": 40.1, "classical_barrier_to_nonradiative_capture_eV": 4.76, "emission_peak_if_radiative_eV": 4.45, "emission_width_at_300_K_eV": 0.57}}, "structure": {"cell": {"a": 6.7, "b": 7.226, "c": 11.932, "beta": 122.89}, "sites": [["Na", "2a", 0, 0, 0], ["Na", "4e", 0.2077, 0.0882, 0.7418], ["Dy", "2d", 0.5, 0, 0.5], ["Cl", "4e", 0.1114, 0.1802, 0.4313], ["Cl", "4e", 0.2518, 0.6917, 0.4205], ["Cl", "4e", 0.4052, 0.0625, 0.2576]], "relaxed_in": "r²SCAN+rVV10", "starting_structure": "a measured one from the Crystallography Open Database"}, "ground_state": {"method": "r²SCAN+rVV10", "program": "our DFT code", "energy_above_hull_meV_per_atom": 7, "magnetic_order_without_4f_moments": "none"}, "notes_on_the_results": {"notes": ["Charges from +1 to −1 were calculated, in a supercell of 60 atoms whose images lie 9.9 Å apart. There, at one mean-value k-point, away from Γ, VASP relaxed seven defect structures with PBEsol, and then, with r²SCAN+rVV10, the best at each charge that the defect held. A relaxation stops, often at its first step in the second functional, once it is predicted to gain under 4 meV more in the first or 8 meV in the second, and that gain is counted. One that runs out of steps may have up to 50 meV left. The size correction (after Kumagai and Oba) uses a static permittivity taken as 7 to 40 by axis. In our DFT code's perturbation theory with r²SCAN a polar vibration is too near zero in frequency to fix the permittivity, and that vibration is taken as real and very soft.", "Aligned by the mean electrostatic potential, HSE06's valence-band top lies 0.55 eV below r²SCAN+rVV10's, and its conduction-band bottom 0.29 eV above r²SCAN+rVV10's, whose gap is 5.92 eV with the supercell's settings. The 4f electrons of Dy are held in the core, so any band edge, level or trapping that they would bring is left out. Unless it is said below, a deep level stays put while those edges move, so its depth changes by that edge's shift.", "At the level (+1/0) the electron is localised on a single Dy (one with 6 Cl neighbours). Its energy is taken from the orbital that it fills, in the distorted cell with that orbital empty, since r²SCAN would spread it out, and moves with the conduction-band bottom from r²SCAN to HSE06. It isn't known whether the defect can turn negative, since no starting structure put a second electron into the first one's distortion.", "At a charge of +1, it has 5 Cl at 2.52 to 2.76 Å, and one Na atom has moved 0.7 Å away from it. At a charge of 0 the defect has the localised electron. 87% of its orbital is on one Dy. The Dy's 6 bonds to Cl, of 2.59 to 2.70 Å, lengthen by between 0.05 and 0.12 Å.", "The competing phases have Dy only as trivalent, so a real phase with another valence could raise the defect's least cost. These energies put the crystal 7 meV per atom above its competing phases of other formulas, which is within the functional's error, so it is taken as level with them, which narrows the chemical potentials' range or fixes them. From its element at 0 K, whatever else that would form, it costs 0.78 eV less.", "At a charge of 0 the defect can capture a hole from the valence-band top, which frees 5.49 eV. The atoms then move, by 4.4 amu^½ Å in mass-weighted distance, and give 1.04 eV to phonons, so the emission peaks at 4.45 eV. Of that relaxation, 0.43 eV is the correction for the cell's size, mostly for the ions' polarisation beyond it. The motion and its forces are only those within the cell. By the forces that set off that motion, the phonons' mean energy is 26 meV, and so the Huang–Rhys factor is 40. That makes the band 0.39 eV wide at half its height in the cold, and 0.57 eV at 300 K. The two states' parabolas cross 4.8 eV up, which is the classical barrier to capture without light. Any error in HSE06's gap passes into these energies. Stiff modes rule the phonons' mean energy, so the Huang–Rhys factor is a lower bound. The hole is taken from its band's edge, though by this method it first traps itself in this crystal, by 1.20 eV, which would lower the zero-phonon line by as much. In our tests in GaN, this method's emission peaks were 0.15 to 0.9 eV too low.", "By this method an electron also traps itself in the perfect crystal, by 0.83 eV, so no more than the rest of its depth binds it to the defect.", "Cl₂ is taken as no richer than at 1000 K and 1 bar, and all else is at 0 K. With the Fermi level less than 3.89 eV above the valence-band top its energy is below zero, so it would form until it had pushed the Fermi level back."], "on_the_method": {"known_error": "This sort of defect wasn't checked systematically, but donors' levels deeper than 0.1 eV were 0.4 eV from measured ones on average, and anion vacancies' 0.6 eV; formation energies were 0.5 eV off for Schottky and Frenkel pairs, nearly all in halides, and a like calculation of neutral oxygen vacancies was 0.8 eV off."}}, "run_times": {"this_property": ["Our DFT code, r²SCAN single point (20 atoms, 24 k-points): 13 s on 4 vCPUs (Intel Xeon).", "Our DFT code, r²SCAN single point (20 atoms, 90 k-points): 13 s on 16 vCPUs (Intel Xeon).", "Our DFT code, r²SCAN single point with band energies, 2 runs (20 atoms, 24 k-points): 7 s (bands at 51 k-points) and 10 s (bands at 24 k-points) on 16 vCPUs.", "Our DFT code, r²SCAN single point with band energies (20 atoms, 40 k-points, bands at 4 k-points): 23 s on 4 vCPUs (Intel Xeon).", "Our DFT code, HSE06 single point with band energies (20 atoms, 12 k-points, bands at 3 k-points): 85 s on 16 vCPUs (Intel Xeon).", "Our DFT code, r²SCAN DFPT Γ-point phonons, permittivity and Born charges with their ground state (20 atoms, 24 k-points, 96-point k-mesh for the field's response in a reduced basis): 10 min on 16 vCPUs (Intel Xeon).", "pydefect, finite-size charge corrections, 12 runs: 2 to 4 s each on 4 vCPUs (AMD EPYC), summing to 34 s.", "Its runs, timed or not, include those on the perfect crystal, and any on an element, but not those behind its hull of competing phases."]}}